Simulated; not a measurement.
{"formula": "Zr4NS", "space_group": "I4_1md", "property": "plasma frequency and Fermi velocity", "method": {"name": "r²SCAN", "program": "The DFT code and BoltzTraP2 26.3.1", "known_error": "In our tests on 28 metals, its plasma frequencies missed the measured ones by 13% in the median and were mostly too high, most of all in the magnets Fe and FeSn, at 1.7 and 2.6 times the measured."}, "notes": ["BoltzTraP2 interpolated the bands from 244 irreducible k-points. The sums over the Fermi surface are at 300 K, without spin–orbit coupling. The plasma frequency is Drude's, unscreened. All electrons are taken to have one mean free path λ, which isn't calculated. Correlations that make electrons heavier are left out."], "values": {"plasma_frequency_eV": 3.35, "rms_fermi_velocity_1e5_m_per_s": 3.81, "resistivity_times_mean_free_path_1e-16_ohm_m2": 17.8, "lowest_plasma_frequency_eV": 2.78, "highest_plasma_frequency_eV": 4.27, "resistivity_times_mean_free_path_along_best_axis_1e-16_ohm_m2": 11.3, "resistivity_times_mean_free_path_along_worst_axis_1e-16_ohm_m2": 25.0}, "structure": {"cell": {"a": 7.975, "c": 7.014}, "sites": [["Zr", "8b", 0, 0.1947, 0], ["Zr", "8b", 0, 0.2112, 0.4559], ["N", "4a", 0, 0, 0.2371], ["S", "4a", 0, 0, 0.7162]], "relaxed_in": "r²SCAN", "starting_structure": "a calculated one from the Alexandria database"}, "ground_state": {"method": "r²SCAN", "program": "dft", "energy_above_hull_meV_per_atom": 91, "magnetic_order": "none"}, "notes_on_the_results": {"notes": ["The plasma frequency is 2.78 eV in the ab plane and 4.27 along c, with a root mean square of 3.35. On their own k-mesh, these sums have 0.55 states per eV and atom at the Fermi level.", "The resistivity times λ is 25.0 × 10⁻¹⁶ Ω m² in the ab plane and 11.3 along c, with a harmonic mean of 17.8."]}, "run_times": {"this_property": ["r²SCAN single point with band energies (12 atoms, 192 k-points, bands at 40 k-points): 33 s on 4 vCPUs (Intel Xeon).", "r²SCAN single point with band energies, 4 runs (12 atoms, 192 k-points): from 13 s (bands at 102 k-points) to 43 s (bands at 320 k-points) on 16 vCPUs, summing to 1.7 min.", "BoltzTraP2, band interpolation and Boltzmann transport, 3 runs (12 atoms, 6 bands): from 3 s (40 irreducible k-points) to 3 s (244 irreducible k-points) on 4 vCPUs (AMD EPYC), summing to 9 s.", "Together these used 29 vCPU-minutes."]}}